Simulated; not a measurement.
{"formula": "Al2GeS", "space_group": "I-42d", "property": "spin–orbit splittings at the band edges", "method": {"name": "r²SCAN with spin–orbit coupling", "program": "dft", "known_error": "In our tests on 11 semiconductors with no atom heavier than tellurium, r²SCAN's split-off energies were typically 5% under the measured ones (in Carrier and Wei, arXiv:cond-mat/0403409), while its gaps are usually too narrow, and its spin splittings have had only one test against measurement (Sakano et al., arXiv:1205.3005)."}, "notes": ["The bands, and so the gap, were made self-consistent with spin–orbit coupling, with no atom moved.", "Coordinates of k are in the reciprocal axes of the conventional cell.", "The remaining notes are on the crystal's structure and ground state.", "The gap in r²SCAN is typically 20 to 30% too narrow, by our tests."], "values": {"r²SCAN_gap_without_the_coupling_eV": 1.49, "r²SCAN_gap_with_the_coupling_eV": 1.48, "valence_top_at": "near k = (0.36, 0.36, 0)", "conduction_bottom_at": "near k = (0, 0, 0.92)", "valence_spin_splitting_meV": 12, "conduction_spin_splitting_meV": 0}, "structure": {"cell": {"a": 5.563, "c": 11.317}, "sites": [["Al", "8d", 0.2485, 0.25, 0.125], ["Ge", "4a", 0, 0, 0], ["S", "4b", 0, 0, 0.5]], "relaxed_in": "r²SCAN", "starting_structure": "a calculated one from the Alexandria database"}, "ground_state": {"method": "r²SCAN", "program": "dft", "energy_above_hull_meV_per_atom": 41, "magnetic_order": "none"}, "notes_on_the_results": {"notes": ["Without the coupling, neither edge is a threefold level that lies clear of the other bands, so no split-off energy is given.", "Spins at the valence edge: the band's two branches lie 12 meV apart. The edge is a valley away from the k-points at which time reversal makes them meet, so it has no linear coefficient. Of such points the band comes nearest to the edge at the zone-boundary point k = (0.5, 0.5, 0), 75 meV lower, near which its branches part by 2αk, with α of 0.57 eV Å along [1 1 0] and next to nothing across it.", "Spins at the conduction edge: the band's two branches lie within 1 meV of each other. The edge lies 0.046 Å⁻¹ from the zone-boundary point k = (0, 0, 1), where time reversal makes them meet, and 29 meV lower than the band there. That is more than the splitting, so the edge has been moved by something else, and no linear coefficient describes it."]}, "run_times": {"this_property": ["r²SCAN+SOC single point with band energies (8 atoms, 75 k-points, with a search for the band edges over many further k-points): 12 s on 16 vCPUs (AMD EPYC)."]}}